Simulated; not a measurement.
{"formula": "ZrNiSn", "space_group": "F-43m", "property": "orbital make-up of the electronic states", "method": {"name": "r²SCAN, with Löwdin's projections of the states", "program": "our DFT code", "known_error": "In our tests on 61 crystals, our DFT code and VASP agreed within 0.05 eV on a centre and 1 point on a share nine times in ten, but another choice of orbitals often changes a share by 10 to 60% of itself, and typically moves a centre by 0.1 eV, or by 0.3 for an early metal's d and 0.7 for a metal's p."}, "notes": ["Our DFT code projects the states on free atoms' orbitals, made orthogonal by Löwdin's method, and our own script averages over energy, so counts and shares are approximate.", "A shell's centre is the mean energy of the middle 80% of its filled states, over all its element's atoms, and its marks are the means around their 10% and 90% points. Its count includes its share of the bonds, so a formally empty shell has one too.", "Energies are from the valence-band top, and states are counted down to −12 eV, or −17 for Zr 4d, Sn 5s and Sn 5p. A shell may have gaps between its marks, so its centre is a mean and needn't be a level. Weight in a distant band can pull a mark far out, and the centre too.", "The shares of the highest filled and the lowest empty state are means over any states that are degenerate with them. Those within 0.3 eV can differ, since a flatter band nearby can outweigh that state.", "The rest of the states lies in shells that aren't named, such as most elements' outer s, or in no orbital, as between the atoms. Most metals' empty p shells aren't projected on, so their neighbours' counts and shares take in part of that weight.", "These states are calculated without spin–orbit coupling, which would split Sn 5p.", "The remaining notes are on the crystal's structure and ground state.", "In an intermetallic compound, boride, carbide or silicide of a transition metal, the gap in r²SCAN can be too wide as well as too narrow."], "caution": "The crystal's structure or ground state is in some doubt; see the notes after the results.", "values": {"filled_shells": {"Zr 4d": {"electrons_per_atom": 3.1, "centre_eV": -1.87, "lower_mark_eV": -5.1, "upper_mark_eV": -0.4}, "Ni 3d": {"electrons_per_atom": 8.8, "centre_eV": -1.92, "lower_mark_eV": -2.9, "upper_mark_eV": -1.0}, "Sn 5s": {"electrons_per_atom": 1.4, "centre_eV": -7.61, "lower_mark_eV": -8.6, "upper_mark_eV": -4.6}, "Sn 5p": {"electrons_per_atom": 3.1, "centre_eV": -2.4, "lower_mark_eV": -4.3, "upper_mark_eV": -0.6}}, "shares_within_0.3_eV_of_the_valence_band_top_percent": {"Zr 4d": 74, "Sn 5p": 14, "Ni 3d": 6, "the rest": 6}, "shares_within_0.3_eV_of_the_conduction_band_bottom_percent": {"Zr 4d": 44, "Ni 3d": 37, "Sn 5p": 16, "the rest": 3}, "shares_of_the_highest_filled_state_percent": {"Zr 4d": 86, "Sn 5p": 5, "Ni 3d": 1, "the rest": 7}, "shares_of_the_lowest_empty_state_percent": {"Ni 3d": 43, "Zr 4d": 40, "Sn 5p": 15, "the rest": 2}}, "structure": {"cell": {"a": 6.114}, "sites": [["Zr", "4a", 0, 0, 0], ["Ni", "4c", 0.25, 0.25, 0.25], ["Sn", "4b", 0.5, 0.5, 0.5]], "relaxed_in": "r²SCAN", "starting_structure": "a calculated one from the Materials Project"}, "ground_state": {"method": "r²SCAN", "program": "our DFT code", "energy_above_hull_meV_per_atom": 0, "magnetic_order": "none"}, "notes_on_the_results": {"notes": ["The remaining notes are on the crystal's structure and ground state.", "Learned potentials relaxed some other structures of this formula and put them higher, and DFT didn't calculate them, so one may still be lower."]}, "run_times": {"this_property": ["Our DFT code, r²SCAN single point with density of states (3 atoms, 8×8×8 k-mesh, 16×16×16 k-mesh for the density of states): 13 s on 4 vCPUs (AMD EPYC)."]}}